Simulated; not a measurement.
{"formula": "TaMoIr6", "space_group": "P-6m2", "property": "Bader charges", "method": {"name": "r²SCAN, with Bader's analysis of the density", "program": "our DFT code", "known_error": "In our tests on over 100 crystals, our DFT code's and VASP's mean charges of an element differed by 0.01 e in the median, and by about 0.3 e at most, in perchlorates, where our DFT code's match a calculation with all the electrons."}, "notes": ["A Bader charge is not an oxidation state: in a salt it's usually smaller, and in an alloy it also counts how the atoms share the space.", "Our own script averages the atoms' charges, and gives any maximum of the density on a bond between two like atoms of a non-metal or metalloid to those atoms.", "Electrons between the atoms, as in an electride, count as an atom's unless the density has a maximum there.", "The values leave out spin–orbit coupling."], "structure": {"cell": {"a": 5.523, "c": 4.419}, "sites": [["Ta", "1a", 0, 0, 0], ["Mo", "1d", "1/3", "2/3", 0.5], ["Ir", "3j", 0.4993, 0.5007, 0], ["Ir", "3k", 0.8299, 0.1701, 0.5]], "relaxed_in": "r²SCAN", "starting_structure": "a calculated one from the Open Quantum Materials Database"}, "values": {"mean_charges_e": {"Ta": 1.77, "Mo": 1.22, "Ir": -0.5}, "mean_basin_volumes_Å3": {"Ta": 11.1, "Mo": 11.7, "Ir": 15.7}}, "ground_state": {"method": "r²SCAN", "program": "our DFT code", "energy_above_hull_meV_per_atom": 2, "magnetic_order": "none"}, "run_times": {"this_property": ["Our DFT code, r²SCAN single point with Bader charges (8 atoms, 891 k-points): 28 s on 4 vCPUs (AMD EPYC)."]}}